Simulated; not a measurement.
{"formula": "La2Si2O7", "space_group": "P-1", "property": "point defect", "of": {"defect": "N on O's site", "site": ["O", "2i", 0.2995, 0.9035, 0.9827]}, "method": {"name": "HSE06 supercell at one k-point, with the atoms relaxed from where r²SCAN left them after a search in PBEsol, and corrected for its size, with r²SCAN's changes of energy in a larger supercell of 176 atoms", "program": "VASP 6.6.1, with our DFT code for the band gap and the permittivities, and pydefect 0.10.1 for the correction", "known_error": "Only two deep acceptors' levels were checked, which were 0.06 and 0.13 eV deeper than measured; those tests had no larger supercell and no relaxation in the hybrid."}, "notes": ["The remaining notes are on the crystal's structure and ground state.", "The gap in r²SCAN is typically 20 to 30% too narrow, by our tests."], "caution": "Some of these results are doubtful; see the notes after them.", "structure": {"cell": {"a": 6.82, "b": 6.875, "c": 12.517, "alpha": 82.84, "beta": 88.3, "gamma": 88.88}, "sites": [["La", "2i", 0.0809, 0.3337, 0.1558], ["La", "2i", 0.2377, 0.7152, 0.3517], ["La", "2i", 0.3226, 0.2631, 0.8615], ["La", "2i", 0.3692, 0.8671, 0.6394], ["Si", "2i", 0.1625, 0.8141, 0.0885], ["Si", "2i", 0.1634, 0.1942, 0.4118], ["Si", "2i", 0.2268, 0.3956, 0.6068], ["Si", "2i", 0.4302, 0.7844, 0.8962], ["O", "2i", 0.0037, 0.3266, 0.9517], ["O", "2i", 0.0182, 0.8663, 0.6546], ["O", "2i", 0.0608, 0.9817, 0.1499], ["O", "2i", 0.0766, 0.4155, 0.7086], ["O", "2i", 0.0926, 0.2832, 0.5242], ["O", "2i", 0.2937, 0.6384, 0.8385], ["O", "2i", 0.2974, 0.3521, 0.3363], ["O", "2i", 0.2995, 0.9035, 0.9827], ["O", "2i", 0.3035, 0.5971, 0.5423], ["O", "2i", 0.3085, 0.67, 0.1655], ["O", "2i", 0.3072, 0.0053, 0.447], ["O", "2i", 0.3804, 0.3151, 0.045], ["O", "2i", 0.4026, 0.2505, 0.6531], ["O", "2i", 0.4886, 0.9621, 0.8039]], "relaxed_in": "r²SCAN", "starting_structure": "a measured one from the Crystallography Open Database"}, "values": {"host_band_gap_eV": 6.88, "stable_charges": null, "transition_levels": [{"charges": "+3/+2", "above_valence_band_eV": 1.42, "below_conduction_band_eV": 5.46}, {"charges": "+2/0", "above_valence_band_eV": null, "below_conduction_band_eV": null}, {"charges": "0/-1", "above_valence_band_eV": 2.15, "below_conduction_band_eV": 4.73}], "capture_of_a_carrier": {"charge_before": 0, "captures": "electron", "zero_phonon_line_eV": 4.73, "relaxation_energy_eV": 1.4, "mean_phonon_energy_meV": 75, "huang_rhys_factor": 18.6, "classical_barrier_to_nonradiative_capture_eV": 1.97, "emission_peak_if_radiative_eV": 3.32, "emission_width_at_300_K_eV": 0.81}}, "ground_state": {"method": "r²SCAN", "program": "our DFT code", "energy_above_hull_meV_per_atom": 0, "magnetic_order": "none"}, "notes_on_the_results": {"notes": ["Charges from +3 to −1 were calculated, in a supercell of 88 atoms whose images lie 9.6 Å apart. There, at one mean-value k-point, away from Γ, VASP relaxed 105 defect structures with PBEsol, and then, with r²SCAN, the best at each charge that the defect held. A relaxation stops, often at its first step in the second functional, once it is predicted to gain under 4 meV more in the first or 8 meV in the second, and that gain is counted. One that runs out of steps may have up to 50 meV left. The size correction (after Kumagai and Oba) uses a static permittivity of 12.8 to 15.3 by axis. Each of three sites of O had its own search through the charges. The numbers here are for the site O8, on which the defect costs least in r²SCAN, to within 0.05 eV, at a charge of 0. Of the 14 sites that O has, only three were calculated.", "VASP then relaxed the perfect cell and five of the defect's structures in HSE06, on the same lattice. The perfect cell's atoms moved by up to 0.05 Å, which gained 0.05 eV, and the defect's structures were given the same moves beforehand. The valence-band top is the perfect cell's highest level, moved by r²SCAN's step from its k-point to the true top. The gap of 6.88 eV is HSE06's by our DFT code on r²SCAN's structure, plus the 0.04 eV by which relaxing widened it at the cell's k-point.", "The study in r²SCAN has these doubts. The closed shell at a charge of +1 came out unstable beside a stable open one, from whose structure it wasn't started. So a lower form or spin of it may have been missed, and its energy and levels aren't settled. The hybrid started only from its structures, so a level beside a charge of +1 isn't settled here either.", "With r²SCAN, VASP also relaxed the states that are stable or nearly so in a larger supercell, of 176 atoms whose images lie 13.8 Å apart, and corrected them likewise. That changed their energies by 0.00 eV at +3, −0.12 eV at +2, −0.06 eV at +1, 0.00 eV at 0 and −0.02 eV at −1. HSE06 wasn't run in that cell, and its energies at those charges are given the same changes. A still larger cell might move a level by up to as much again, either way.", "As the Fermi level rises through the gap, the defect's charge seems to go from +3 to +2, then 0, then −1. (+3/+2) lies 1.42 eV above the valence-band top and 5.46 eV below the conduction-band bottom. (+2/0) isn't settled, and came out 1.97 eV above the valence-band top and 4.91 eV below the conduction-band bottom. It takes more than one electron at once (negative U), and there the charge +1 lies 0.13 eV higher. (0/−1) lies 2.15 eV above the valence-band top and 4.73 eV below the conduction-band bottom.", "Counting from the valence-band top, the study from r²SCAN's energies, in HSE06's gap of 6.84 eV on r²SCAN's structure, has (+3/+2) at 1.19 eV; (+2/0) at 1.74 eV; (0/−1) at 2.18 eV. Not all of that study's levels are settled.", "At a charge of −1, it has 2 Si at 1.67 Å and 1 La at 2.52 Å, where O had 2 Si at 1.66 Å. At a charge of 0, with one unpaired electron and 73% of the atoms' spin on one N, it has 2 Si at 1.74 Å, where O had 2 Si at 1.66 Å. At a charge of +2, with one unpaired electron and 90% of the atoms' spin on one N and one O, it has 1 O at 1.32 Å and 2 Si at 1.76 to 1.81 Å, where O had 2 Si at 1.66 Å, and lies 0.8 Å off the site, and one Si atom has moved 1.0 Å off its site. At a charge of +3, it has 2 O at 1.37 to 1.44 Å and 1 Si at 1.80 Å, where O had 2 Si at 1.66 Å (of which 1 Si is now 3.11 Å away), and lies 1.6 Å off the site, and 2 O atoms have moved 1.5 to 1.6 Å off their sites.", "The defect's own relaxation in HSE06 gained 0.08 eV at +3, 0.03 eV at +2, 0.03 eV at +1, 0.02 eV at 0 and 0.01 eV at −1.", "At a charge of 0 the defect can capture an electron from the conduction-band bottom, which frees 4.73 eV. The atoms then move, by 3.5 amu^½ Å in mass-weighted distance, and give 1.40 eV to phonons, so the emission peaks at 3.32 eV. Of that relaxation, 0.42 eV is the correction for the cell's size, mostly for the ions' polarisation beyond it. The motion and its forces are only those within the cell. By the forces that set off that motion, the phonons' mean energy is 75 meV, and so the Huang–Rhys factor is 19. That makes the band 0.77 eV wide at half its height in the cold, and 0.81 eV at 300 K. The two states' parabolas cross 2.0 eV up, which is the classical barrier to capture without light. Any error in HSE06's gap passes into these energies. Stiff modes rule the phonons' mean energy, so the Huang–Rhys factor is a lower bound. In our one test, HSE06 put the emission of C in GaN 0.6 eV too low.", "Much of the conduction-band bottom lies on La, whose 4f levels r²SCAN misplaces, so the defect's levels are less sure than usual.", "The levels on the other sites are only for information, and are from r²SCAN's energies in the first supercell, counted from HSE06's valence-band top. On O12 it costs 0.92 eV more in mid-gap, and has (+3/+2) at 1.34 eV; (+2/0) at 1.73 eV; (0/−1) at 2.77 eV. On O3 it costs 0.99 eV more in mid-gap, and has (+3/+2) at 0.73 eV; (+2/+1) at 1.57 eV; (+1/0) at 1.80 eV; (0/−1) at 2.94 eV.", "No charge more positive than +3 was calculated, though it may reach one, so a level may be missing. Only the nearest neighbours are listed, so longer bonds may be left out. An element's sites are numbered in the order in which the structure lists them.", "In the study in r²SCAN, the last hole at a charge of +3 is bound hardly more deeply, if at all, than one that traps itself in the perfect crystal, which gains 1.06 eV with its self-interaction avoided. So it may belong or pass to the host, and that charge may not be stable. HSE06 often makes so wide a gap too narrow, by a few tenths of an eV or, in the widest, by over 2 eV, so levels may lie further from one edge or both than is given, and one just inside the true gap may be missed."]}, "run_times": {"this_property": ["Our DFT code, r²SCAN single point (44 atoms, 16 k-points): 25 s on 4 vCPUs (Intel Xeon 6975P-C).", "Our DFT code, HSE06 single point with band energies (44 atoms, 12 k-points, bands at 8 k-points): 15 min on 16 vCPUs (AMD EPYC).", "Our DFT code, r²SCAN single point with band energies (44 atoms, 36 k-points, bands at 4 k-points): 16 s on 16 vCPUs (AMD EPYC).", "Our DFT code, r²SCAN DFPT Γ-point phonons, permittivity and Born charges with their ground state (44 atoms, 16 k-points, further k-points of its own for the field's response): 1.8 min on 16 vCPUs (AMD EPYC).", "pydefect, finite-size charge corrections, 119 runs: 2 to 4 s each on 4 vCPUs, summing to 4.7 min.", "Its runs, timed or not, include those on the perfect crystal, and the semilocal search for the defect's structures."]}}